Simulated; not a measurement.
{"property": "capture of carriers at a defect's level", "host": "wurtzite ZnO", "formula": "ZnO", "space_group": "P6_3mc", "defect": "N on a site of O next to a vacancy of O", "symbol": "N_O–v_O", "level": "(0/-1)", "series": ["Capture at the levels of N_O–v_O in wurtzite ZnO", "Capture at the (0/-1) level of N_O in wurtzite ZnO, alone and with a neighbouring defect", "Capture at the (0/-1) level of v_O in wurtzite ZnO, alone and with a neighbouring defect"], "method": "Every value is calculated by DFT, and not measured, in our plane-wave PAW DFT code. Each is under its method's name: the screened hybrid HSE06; DD-r²SCAN, which is r²SCAN with a share of 1/ε∞ = 0.229 of unscreened exact exchange; the middle-range hybrid HISS; or plain r²SCAN, whose gap is too narrow. The cell has 140 sites, on r²SCAN's lattice, with one mean-value k-point and smooth cutoffs centred on 510 eV (HSE06 and HISS) and 540 eV (DD-r²SCAN and r²SCAN). Each charge's start came from a search of many sites, shapes and spins in r²SCAN and HSE06, on an earlier build. HSE06 relaxed those starts. To find two states that a downhill path joins, one charge's structure is then given the other charge and relaxed. Each method relaxed both states at those spins, and followed each along the line through the minima, with closed shells kept unpolarised. Lower electronic states were searched for at both minima's structures, and not at the other points. The points take a looser SCF tolerance than the default, which moved a test's energy by under 0.2 meV. Where the carrier leaves its orbital on the defect, the difference of the two curves is extended as a straight line. Levels have Kumagai and Oba's correction (Phys. Rev. B 89, 195205), and count from that method's own band edges. The ions beyond the cell are added, as a second vibration that a point charge displaces, to the relaxation energies, Huang–Rhys factors, light, barriers and cross-sections. Cross-sections follow Alkauskas, Yan and Van de Walle (Phys. Rev. B 90, 075202), on each method's anharmonic curves. All take HSE06's electron–phonon coupling with the bands within 26 meV of the edge, uncorrected for the cell's charge, and a point charge's Sommerfeld factor at HSE06's harmonic mean mass. That analysis is by our own code. There is no spin–orbit coupling, dispersion term, vibrational entropy or narrowing of the gap by vibrations.", "lab_check": {"result": "This kind missed most of the marks that were set before it was compared with measurements. Only its levels passed. The figures are HSE06's, mostly for Si, Ge and GaN, and no gate oxide or silicon nitride was checked.", "levels": "Passed in HSE06 and DD-r²SCAN, and missed in the other two. 55 of 57 were found, and missed by 0.13 eV on average (10% of the gap), and by up to 0.67. DD-r²SCAN's missed by 0.13, HISS's by 0.18 and r²SCAN's by 0.28. Differences within a host missed by 0.14 eV, which is 90% of their mean size, though those over 0.2 eV had the right sign in 93% of pairs. The only three in oxides (Ga₂O₃ and ZnO) were all about 0.4 eV too shallow (34 to 71% of their depth). HSE06's gaps of GaN and AlN are 8% too narrow, and the other hybrids' 5 to 16% too wide. Oxides' gaps may be further off.", "relaxation_energies": "Missed. 20 were too large by 0.17 eV on average (53% of the measured mean), as an offset and not a factor, and the other hybrids' were larger still. In GaN about 0.07 eV of that comes from how the measured ones are defined. Changes within a host were good to 28%, and those over 0.1 eV had the right sign in 96% of pairs. Ten phonon energies were 37% too low, largely as they leave out the ions beyond the cell.", "light": "Missed. All 16 energies were too low, by 0.45 eV on average (17%; DD-r²SCAN's missed by 12% and HISS's by 11%) and by up to 1.3 in ZnO, though changes over 0.2 eV within a host all had the right sign. Ten widths in GaN were within 11% on average, but their order was unreliable.", "cross_sections": "Missed badly. 30 of 44 got a value. The 16 that release under three times their relaxation energy were off by a median factor of 10, and by up to 10⁵. The other 14 were off by a median factor of about 6,000, and by up to 10¹⁰ or more, nearly all too low, as were all 7 at attractive centres.", "barriers": "Missed. The cross-sections' own had a value for only 11, which missed by 0.02 eV on average, or as much as their size. Of the 16 classical barriers on the curves, 8 were under 0.1 eV, and the rest were 0.12 to 2.3 eV. So a high barrier or a small cross-section here doesn't show that the real capture is slow."}, "known_error": "A random sample, of 69 levels of 25 defects, was repeated in HSE06 in a cell about twice as large, at one k-point. In gaps over 2 eV the levels moved by 0.3% of the gap on average, the relaxation energies by 1.5% of their mean and the barriers by 5% of theirs. In narrower gaps those were 1.3%, 7% and 27%, the last mostly in a few cases. Cross-sections typically moved under twofold, but at worst by over 10⁵ (in Ge). By the later, fuller set of those repeats, about one in nine distances between the minima, and one in seven Huang–Rhys factors, moved by 10% or more. Searching 26 crossings in all coordinates changed their barriers by about 20% of their mean, and lowered 5 by over 0.1 eV. In a small cell, VASP's HSE06 repeated 172 sums of the two relaxation energies to 0.3% of their mean in the wider gaps, and to 0.5% in the narrower. In one more it ended in another electronic state, and was 55% higher. A barrier that rests on an extended curve is rough. Searching 61 defects again, with three times the random moves, found a lower state at 7 of their 183 stable charges (4%).", "definitions": "Q is the mass-weighted distance along the straight line from the higher charge's minimum (x = 0) to the lower's (x = 1). A charge's relaxation energy is its energy at the other's structure above its own minimum. Its phonon energy is from the cell's curvature along Q about that minimum, and its Huang–Rhys factor counts the phonons in its relaxation. A barrier on the curves is the least classical energy at which the two states meet, with the carrier at its band's edge. Tunnelling or a crossing off the line can make a real activation energy far lower, and a repulsive centre's field adds to it. Marcus's is (released − λ)²/4λ, for the mean relaxation energy λ, where the two are within twofold. A capture is inverted if it releases more than the final charge's relaxation energy. Light's energies are vertical ones, between the level and that band's edge. They're given where they lie in the gap and both charges keep the carrier on the defect, and don't show that it glows. A width is at half height, for a Gaussian. It takes one vibration along the line for all those in the cell, and so is narrower than they would give wherever soft and stiff ones both take part. A cross-section is for direct capture by many phonons alone, into one final structure, and is the coefficient over √(3kT/m), with the density-of-states mass. It leaves out capture through excited or hydrogen-like states, other vibrations, Auger capture and light, so a real one can be far larger. The carrier is taken to be in its band, though many oxides trap holes by themselves. A host's atom between the sites, with an empty site beside it, has sometimes just swung aside by about 1 Å, with its bonds whole. A small v is a vacancy.", "notes_with_values_in_HSE06_unless_they_name_another_method": ["Some of these results are doubtful; see the notes after them."], "band_gap_eV": {"HSE06": 2.54, "DD-r²SCAN": 3.35, "HISS": 3.46, "r²SCAN": 1.26}, "level_above_valence_band_eV": {"HSE06": 1.94, "DD-r²SCAN": 2.49, "HISS": 2.61, "r²SCAN": 0.97}, "distance_between_the_minima_u½Å": {"HSE06": 4.85, "DD-r²SCAN": 5.11, "HISS": 5.12, "r²SCAN": 4.78}, "longest_move_of_an_atom_Å": {"HSE06": 0.29, "DD-r²SCAN": 0.31, "HISS": 0.31, "r²SCAN": 0.28}, "part_of_each_relaxation_energy_from_ions_beyond_the_cell_eV": 0.21, "states": [{"charge": 0, "net_spin_μB": 1, "structure_in_HSE06": "One N lies on a 4-fold site of O, with 4 Zn at 1.87 to 1.96 Å. A 4-fold site of O is empty, 3.13 Å from the N.", "relaxation_energy_eV": {"HSE06": 0.86, "DD-r²SCAN": 0.96, "HISS": 1.07, "r²SCAN": 0.63}, "phonon_energy_meV": {"HSE06": 15, "DD-r²SCAN": 15, "HISS": 16, "r²SCAN": 12}, "Huang_Rhys_factor": {"HSE06": 47.0, "DD-r²SCAN": 53.0, "HISS": 57.0, "r²SCAN": 37.0}}, {"charge": -1, "net_spin_μB": 0, "structure_in_HSE06": "One N lies on a 4-fold site of O, with 4 Zn at 1.91 to 1.93 Å. A 4-fold site of O is empty, 3.13 Å from the N.", "relaxation_energy_eV": {"HSE06": 0.96, "DD-r²SCAN": 1.02, "HISS": 1.11, "r²SCAN": 0.84}, "phonon_energy_meV": {"HSE06": 20, "DD-r²SCAN": 20, "HISS": 20, "r²SCAN": 19}, "Huang_Rhys_factor": {"HSE06": 40.0, "DD-r²SCAN": 44.0, "HISS": 47.0, "r²SCAN": 36.0}}], "electron_capture": {"reaction": "N_O–v_O(0) + e⁻ → N_O–v_O(-1)", "centre": "neutral", "energy_released_eV": {"HSE06": 0.6, "DD-r²SCAN": 0.86, "HISS": 0.85, "r²SCAN": 0.29}, "barrier_on_the_curves_eV": {"HSE06": 0.04, "DD-r²SCAN": 0.01, "HISS": 0.02, "r²SCAN": 0.09}, "Marcus's_barrier_eV": {"HSE06": 0.03, "DD-r²SCAN": 0.0, "HISS": 0.01, "r²SCAN": 0.07}, "absorbed_light_that_frees_the_carrier_eV": {"HSE06": 1.47, "DD-r²SCAN": 1.82, "HISS": 1.93, "r²SCAN": 0.91}, "doubts_on_the_cross_section": "A value over 1.7e-13 cm² passes what s-wave scattering allows at 300 K, so it only shows that the capture is very fast.", "direct_multiphonon_cross_section_at_300_K_cm²": {"HSE06": 4.8e-14, "DD-r²SCAN": 2.1e-13, "HISS": 1.3e-13, "r²SCAN": 4.4e-15}, "its_range_among_the_hybrids_in_decades": 0.6, "in_HSE06": {"coupling_eV_per_u½Å": 0.1, "coupling_taken_at": "N_O–v_O(-1)", "Sommerfeld_factor_at_300_K": 1.0, "coefficient_at_300_K_cm³_per_s": 1.1e-06, "cross_section_cm²": {"150 K": 4e-14, "450 K": 4.8e-14}, "its_activation_energy_near_300_K_eV": 0.0}}, "hole_capture": {"reaction": "N_O–v_O(-1) + h⁺ → N_O–v_O(0)", "centre": "attractive", "energy_released_eV": {"HSE06": 1.94, "DD-r²SCAN": 2.49, "HISS": 2.61, "r²SCAN": 0.97}, "barrier_rests_on_an_extended_curve_in": "HSE06, DD-r²SCAN, HISS and r²SCAN", "barrier_on_the_curves_eV": {"r²SCAN": 0.08}, "Marcus's_barrier_eV": {"HSE06": 0.29, "DD-r²SCAN": 0.57, "HISS": 0.52, "r²SCAN": 0.02}, "emitted_light_eV": {"HSE06": 1.08, "DD-r²SCAN": 1.53, "HISS": 1.53, "r²SCAN": 0.34}, "its_width_at_0_K_eV": {"HSE06": 0.35, "DD-r²SCAN": 0.35, "HISS": 0.37}, "doubts_on_the_cross_section": "In r²SCAN the curves cross close to the minimum at which the coupling was taken, where a coupling that is linear in the move vanishes, so the cross-section may be off tenfold or more, mostly by being too small. An attractive centre often captures much faster through its hydrogen-like states.", "direct_multiphonon_cross_section_at_300_K_cm²": {"HSE06": 6e-20, "DD-r²SCAN": 7.4e-24, "HISS": 2.8e-23, "r²SCAN": 7e-16}, "its_range_among_the_hybrids_in_decades": 3.9, "in_HSE06": {"coupling_eV_per_u½Å": 0.013, "coupling_taken_at": "N_O–v_O(-1)", "Sommerfeld_factor_at_300_K": 15.0, "coefficient_at_300_K_cm³_per_s": 5.3e-13, "cross_section_cm²": {"150 K": 7.9e-21, "450 K": 4e-19}, "its_activation_energy_near_300_K_eV": 0.11}}, "agreement_between_methods": {"the_level_lies": {"in the gap's upper half": "HSE06, DD-r²SCAN, HISS and r²SCAN"}, "the_lower_barrier_on_the_curves_is": {"the electron's": "HSE06, DD-r²SCAN and HISS", "neither, within 0.05 eV or both too high": "r²SCAN"}, "the_electron's_capture_is": {"not inverted": "HSE06, DD-r²SCAN, HISS and r²SCAN"}, "the_hole's_capture_is": {"inverted": "HSE06, DD-r²SCAN, HISS and r²SCAN"}, "range_of_λ_among_the_hybrids_as_percent_of_its_mean": 18}, "atoms_in_HSE06": {"orbital_that_takes_the_carrier": "By Löwdin's projections at x = 0.5 and one k-point, which can make like atoms differ, it has 16% on Zn5 (mostly s), 16% on Zn6 (mostly s), 11% on N1 (mostly p), 11% on Zn7 (mostly s) and 6% on Zn1 (mostly s), and 6% on the half of the atoms that is furthest from the defect.", "bonds_and_near_distances_that_change_most_Å_from_0_to_-1": ["Zn5–Zn6 3.309 → 2.815", "Zn5–Zn7 3.369 → 2.896", "Zn6–Zn7 3.372 → 2.902", "Zn5–O1 1.948 → 2.019", "Zn6–O2 1.947 → 2.018", "Zn6–O6 1.938 → 2.009", "Zn6–O4 1.937 → 2.007", "Zn5–O3 1.937 → 2.006", "Zn5–O5 1.938 → 2.008"], "shortest_distances_between_a_vacancy's_neighbours_Å": ["Zn–Zn 3.31 → 2.81 (3.24 in the perfect crystal)", "Zn–Zn 3.37 → 2.90 (3.24 in the perfect crystal)", "Zn–Zn 3.37 → 2.90 (3.24 in the perfect crystal)", "Zn–Zn 3.35 → 2.94 (3.21 in the perfect crystal)", "Zn–Zn 3.39 → 2.96 (3.21 in the perfect crystal)", "Zn–Zn 3.40 → 2.96 (3.21 in the perfect crystal)"], "columns": "atom | place at x = 0, in Å from the defect's middle | move to x = 1, in Å | moments at x = 0 and 1, in μB | Bader charges likewise", "nearest_atoms": ["N1 | 0.81 0.47 -1.26 | -0.03 -0.02 -0.03 | 0.06 0.00 | -1.53 -1.54", "Zn1 | -0.79 -0.45 -0.90 | 0.01 0.00 0.26 | 0.08 0.00 | 1.07 1.00", "Zn2 | 0.81 2.31 -0.74 | 0.00 -0.03 0.01 | 0.00 0.00 | 1.24 1.23", "Zn3 | 2.40 -0.46 -0.73 | -0.03 0.01 0.01 | 0.00 0.00 | 1.24 1.23", "Zn4 | 0.81 0.47 -3.22 | -0.02 -0.02 0.00 | 0.01 0.00 | 1.23 1.23", "Zn5 | -0.81 -2.38 1.90 | -0.01 0.28 -0.08 | 0.17 0.00 | 1.07 0.91", "Zn6 | -2.47 0.49 1.90 | 0.24 -0.15 -0.09 | 0.17 0.00 | 1.07 0.91", "Zn7 | 0.90 0.52 1.83 | -0.23 -0.14 -0.05 | 0.13 0.00 | 1.13 1.02", "O1 | -0.81 -2.32 3.85 | 0.00 0.01 -0.02 | 0.03 0.00 | -1.30 -1.31", "O2 | -2.42 0.46 3.85 | 0.01 -0.01 -0.03 | 0.03 0.00 | -1.30 -1.31", "O3 | 0.80 -3.24 1.25 | -0.04 0.03 0.02 | 0.02 0.00 | -1.30 -1.31", "O4 | -2.41 2.31 1.25 | 0.01 -0.05 0.02 | 0.02 0.00 | -1.30 -1.31", "O5 | -2.42 -3.25 1.25 | 0.03 0.03 0.02 | 0.02 0.00 | -1.30 -1.31", "O6 | -4.03 -0.47 1.25 | 0.03 0.02 0.01 | 0.03 0.00 | -1.30 -1.31"]}, "curves_in_HSE06": {"columns": "x | Q in u½Å | the cell's energy in eV above its own minimum, of N_O–v_O(0) | of N_O–v_O(-1). Brackets mark a point that the curve leaves out, as one charge's electrons are changing their state there or before it, and a dash one that wasn't obtained.", "points": ["-2.85 | -13.80 | 2.813 | –", "-2.10 | -10.15 | 1.364 | (2.706)", "-1.07 | -5.20 | 0.489 | (1.759)", "-0.47 | -2.26 | 0.120 | (1.256)", "0.00 | 0.00 | 0.000 | 0.755", "0.25 | 1.21 | 0.040 | 0.478", "0.50 | 2.42 | 0.163 | 0.236", "0.75 | 3.64 | 0.369 | 0.065", "1.00 | 4.85 | 0.653 | 0.000", "1.38 | 6.67 | (1.205) | 0.184", "1.66 | 8.06 | – | 0.639", "1.94 | 9.41 | – | 1.447", "2.20 | 10.67 | – | 2.663"]}, "host_crystal": {"primitive_cell_Å": ["3.2354 0.0000 0.0000", "-1.6177 2.8020 0.0000", "0.0000 0.0000 5.2115"], "supercell_matrix": [[2, 4, -1], [1, -3, -1], [-4, -3, -1]], "nearest_image_Å": 12.4, "means_over_directions_in_r²SCAN": {"optical_permittivity": 4.36, "static_permittivity": 9.08, "mean_longitudinal_optical_phonon_meV": 70}, "masses_of_one_band_and_valley_in_HSE06": {"electron": {"density_of_states": 0.25, "harmonic_mean": 0.25}, "hole": {"density_of_states": 1.7, "harmonic_mean": 0.7}}}, "notes_on_the_results": {"notes_with_values_in_HSE06_unless_they_name_another_method": ["N_O–v_O(0) is never the lowest charge (a negative U), by at least 0.21 eV: +1 and -1 are equal at 2.15 eV from the valence band's edge."]}, "run_times": ["HSE06 relaxation and search for lower electronic states in our DFT code, 3 runs (139 atoms): 19 to 27 s each on one H100.", "HSE06 in our DFT code: both charges' relaxations, the points of both curves, and the searches for lower electronic states (139 atoms): 141 s on one H100.", "HSE06 relaxation of the perfect supercell, and band edges in the primitive cell, in our DFT code (140 atoms): 13 s on one H200.", "HSE06 electron–phonon couplings with the band edges in our DFT code (139 atoms): 109 s on one H100.", "DD-r²SCAN in our DFT code: both charges' relaxations, the points of both curves, and the searches for lower electronic states (139 atoms): 170 s on one H100.", "DD-r²SCAN relaxation of the perfect supercell, and band edges in the primitive cell, in our DFT code (140 atoms): 17 s on one H200.", "HISS in our DFT code: both charges' relaxations, the points of both curves, and the searches for lower electronic states (139 atoms): 187 s on one H100.", "HISS relaxation of the perfect supercell, and band edges in the primitive cell, in our DFT code (140 atoms): 26 s on one H200.", "r²SCAN in our DFT code: both charges' relaxations, the points of both curves, and the searches for lower electronic states (139 atoms): 530 s on 32 vCPUs (Intel Xeon 6975P-C).", "r²SCAN relaxation of the perfect supercell, and band edges in the primitive cell, in our DFT code (140 atoms): 12 s on 32 vCPUs (AMD EPYC)."]}